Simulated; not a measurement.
{"material": "amorphous Ta₀.₇Ho₀.₃O₂.₂ on GaN", "family": "amorphous insulators on GaN and silicon carbide", "design": {"channel": "GaN", "host": "Ta", "guest": "Ho", "share": 0.3, "nitrogen": 0}, "what": "one cell of amorphous Ta₀.₇Ho₀.₃O₂.₂", "formula": "Ho9Ta21O66", "method": "Quenched from the melt with the learned potential PET-MAD, which also gave the vibrations, and relaxed with its cell in r²SCAN (our DFT code). The gap with vibrations is from one snapshot, so its difference from the gap at rest is noisy. A gap is at Γ. It passes over one filled level for every 20 anions, and up to as many empty ones that are spread over fewer than ten atoms. The optical permittivity is from r²SCAN in VASP.", "check_against_measurements": {"summary": "Barriers for holes were compared with 18 photoemission values from three groups, mostly of simple oxides on GaN. A change of insulator within one group's values was 0.63 eV off, against 1.03 eV for predicting no change, but among the metal oxides alone it was hardly better than predicting no change. Barriers for electrons failed the same check (1.6 eV off, no better than no change), and oxynitrides, the interface's own dipole and the other properties are unchecked.", "properties": {"barrier for holes": {"bar": "missed, with an error in a change of 0.63 eV, where 0.5 was allowed and predicting no change gives 1.03", "least_change_taken_as_resolved": "0.65 eV"}}, "failed": {"barrier for electrons": "an error in a change of 1.63 eV, against a bar of 0.50 and 1.60 for predicting no change"}}, "known_limit": "Against 12 measured cases on GaN and SiC, ten of this method's conduction edges were within about 0.8 eV, as often high as low. MgO's was about 3 eV too low, and that of an oxide of Al and Ti 1.5 eV too high. So a change in the barrier for electrons between insulators was no better than predicting none. Where our DFT code holds a lanthanide's 4f shell in the core, it uses pslibrary's PAW files with an added f projector. That projector was set by agreement with VASP, so a repeat in VASP isn't wholly independent.", "caveats": ["The learned potential treated Ho as Y. DFT has Ho with its 4f shell in the core, so the edges leave out any 4f levels.", "By our own rule, a cell is partly crystallised if its cations' strongest Bragg peak is over half a perfect crystal's. Glassy ones have 0.15 to 0.4 of it, and some lie between.", "The hybrid's gaps of these glasses can miss those of real films by about 2 eV either way. Silica's is 9.9 eV against a measured 8.9 (Afanas'ev and Stesmans, 2000), and MgO's barriers on GaN are 2.3 eV for holes and 0.1 for electrons, against a measured 1.2 and 2.8 (Supardan and colleagues, 2019)."], "quench_ps": 14.1, "partly_crystallised": false, "density_g_cm3": 8.05, "optical_permittivity_zz": 4.154, "gap_ev": {"r2scan": 3.843, "hse06": 4.925, "dielectric_dependent_pbe0": 5.609, "dielectric_dependent_pbe0_with_vibrations": 5.564}, "cations": {"Ho": {"anions_around": 7.222, "median_bond_angstrom": 2.288}, "Ta": {"anions_around": 5.81, "median_bond_angstrom": 1.97}}, "largest_force_left_ev_angstrom": 0.057, "structure_from_learned_potential": {"lattice_angstrom": [[10.965, 0.0, 0.0], [0.0, 10.965, 0.0], [0.0, 0.0, 10.965]], "sites_fractional": [["O", 0.0771, 0.6736, 0.922], ["Ho", 0.0873, 0.4683, 0.8846], ["O", 0.2365, 0.0505, 0.927], ["O", 0.2899, 0.1038, 0.6774], ["Ta", 0.1953, 0.9198, 0.2599], ["O", 0.5366, 0.2686, 0.2433], ["O", 0.4796, 0.6472, 0.719], ["Ta", 0.4737, 0.4283, 0.2432], ["O", 0.0007, 0.0995, 0.8388], ["O", 0.9808, 0.8084, 0.7802], ["O", 0.8303, 0.4874, 0.3859], ["O", 0.6564, 0.0613, 0.0596], ["O", 0.117, 0.4747, 0.3396], ["O", 0.3978, 0.1866, 0.0512], ["Ho", 0.6566, 0.5554, 0.0448], ["Ta", 0.0763, 0.0702, 0.9878], ["O", 0.1296, 0.254, 0.044], ["O", 0.244, 0.4857, 0.0204], ["Ta", 0.1476, 0.7226, 0.7536], ["O", 0.9732, 0.7053, 0.1388], ["O", 0.6267, 0.6622, 0.4687], ["O", 0.044, 0.9064, 0.0055], ["Ta", 0.6753, 0.4975, 0.437], ["Ta", 0.2861, 0.3193, 0.0626], ["Ta", 0.0803, 0.8011, 0.4903], ["O", 0.4829, 0.4123, 0.0514], ["O", 0.9014, 0.2941, 0.6245], ["O", 0.7517, 0.7294, 0.7059], ["O", 0.2976, 0.8013, 0.818], ["O", 0.3368, 0.0059, 0.2933], ["O", 0.949, 0.3181, 0.8964], ["O", 0.9309, 0.5222, 0.7538], ["Ta", 0.4798, 0.3077, 0.5446], ["Ho", 0.6007, 0.2422, 0.9761], ["O", 0.8003, 0.8938, 0.8765], ["Ta", 0.8755, 0.2132, 0.7666], ["O", 0.1995, 0.8292, 0.6194], ["O", 0.2213, 0.5681, 0.7657], ["Ta", 0.4349, 0.7427, 0.1324], ["O", 0.6505, 0.322, 0.491], ["O", 0.1574, 0.7525, 0.3337], ["O", 0.0673, 0.6569, 0.596], ["O", 0.7281, 0.8314, 0.3157], ["O", 0.297, 0.3502, 0.2357], ["Ta", 0.9292, 0.7781, 0.9606], ["O", 0.5697, 0.8655, 0.8513], ["O", 0.4833, 0.9115, 0.0767], ["O", 0.8316, 0.1009, 0.3551], ["Ta", 0.5943, 0.83, 0.4271], ["Ta", 0.6564, 0.896, 0.0068], ["Ta", 0.3377, 0.1514, 0.829], ["O", 0.7246, 0.2517, 0.8233], ["O", 0.0895, 0.1923, 0.3786], ["O", 0.9901, 0.9316, 0.2851], ["O", 0.5654, 0.0078, 0.3896], ["Ho", 0.1536, 0.597, 0.1834], ["Ta", 0.9679, 0.1312, 0.2671], ["O", 0.6339, 0.5, 0.8532], ["Ho", 0.3546, 0.0295, 0.5057], ["O", 0.3769, 0.5868, 0.2107], ["Ta", 0.9165, 0.3308, 0.0746], ["Ho", 0.9601, 0.484, 0.5433], ["O", 0.9275, 0.1382, 0.0853], ["O", 0.4812, 0.7898, 0.3043], ["Ta", 0.8873, 0.7986, 0.2607], ["Ho", 0.7053, 0.11, 0.5096], ["O", 0.1716, 0.9524, 0.4347], ["Ho", 0.5002, 0.0724, 0.2046], ["Ta", 0.7656, 0.5707, 0.7639], ["Ta", 0.8308, 0.8874, 0.6882], ["O", 0.2946, 0.3178, 0.8691], ["O", 0.9528, 0.8945, 0.5639], ["O", 0.452, 0.3795, 0.6894], ["O", 0.7444, 0.5049, 0.6055], ["Ta", 0.4521, 0.805, 0.7419], ["O", 0.1335, 0.3762, 0.5582], ["O", 0.5179, 0.1454, 0.5784], ["Ta", 0.1836, 0.3319, 0.4076], ["O", 0.4516, 0.653, 0.987], ["O", 0.9366, 0.7129, 0.3999], ["O", 0.2667, 0.8053, 0.1403], ["O", 0.8179, 0.8583, 0.0905], ["Ho", 0.4081, 0.5071, 0.8485], ["O", 0.7526, 0.3687, 0.0608], ["O", 0.1289, 0.0577, 0.1729], ["O", 0.4638, 0.8661, 0.5779], ["O", 0.6247, 0.7455, 0.0997], ["O", 0.335, 0.2477, 0.459], ["O", 0.0039, 0.4746, 0.0751], ["O", 0.7083, 0.9043, 0.5591], ["O", 0.81, 0.0636, 0.6877], ["O", 0.4737, 0.4488, 0.4211], ["O", 0.8127, 0.6436, 0.9363], ["O", 0.6263, 0.514, 0.2506], ["O", 0.9331, 0.2992, 0.245], ["O", 0.5004, 0.1306, 0.8389]]}, "structure_after_r2scan": {"lattice_angstrom": [[10.911, 0.21, -0.056], [0.21, 11.077, -0.088], [-0.056, -0.088, 10.825]], "sites_fractional": [["O", 0.0716, 0.6667, 0.9322], ["Ho", 0.0779, 0.4703, 0.8836], ["O", 0.2433, 0.0401, 0.9415], ["O", 0.3429, 0.0221, 0.7097], ["Ta", 0.1947, 0.9208, 0.2697], ["O", 0.5446, 0.2675, 0.2263], ["O", 0.4496, 0.6654, 0.7198], ["Ta", 0.4718, 0.4291, 0.2307], ["O", 0.0065, 0.1034, 0.8359], ["O", 0.9744, 0.804, 0.7858], ["O", 0.8331, 0.4874, 0.3807], ["O", 0.6518, 0.0537, 0.071], ["O", 0.1234, 0.4755, 0.3302], ["O", 0.4037, 0.1766, 0.0444], ["Ho", 0.6539, 0.5622, 0.0383], ["Ta", 0.0808, 0.0668, 0.9876], ["O", 0.1302, 0.2515, 0.0431], ["O", 0.2476, 0.4756, 0.0047], ["Ta", 0.1427, 0.7146, 0.7646], ["O", 0.9738, 0.7107, 0.1412], ["O", 0.6266, 0.6611, 0.4603], ["O", 0.0345, 0.9094, 1.0], ["Ta", 0.6771, 0.4942, 0.4296], ["Ta", 0.2858, 0.3129, 0.0487], ["Ta", 0.0901, 0.796, 0.4964], ["O", 0.4847, 0.4088, 0.0411], ["O", 0.9009, 0.3022, 0.6292], ["O", 0.7514, 0.7348, 0.6983], ["O", 0.2723, 0.7991, 0.8428], ["O", 0.3323, 0.0128, 0.2943], ["O", 0.9504, 0.3229, 0.8969], ["O", 0.9297, 0.5275, 0.7503], ["Ta", 0.4833, 0.3167, 0.5418], ["Ho", 0.6125, 0.2421, 0.9981], ["O", 0.7844, 0.8953, 0.8734], ["Ta", 0.8755, 0.2167, 0.7674], ["O", 0.2229, 0.7991, 0.6243], ["O", 0.2154, 0.5589, 0.7694], ["Ta", 0.4307, 0.7485, 0.1314], ["O", 0.654, 0.3212, 0.4856], ["O", 0.1611, 0.7514, 0.3351], ["O", 0.0643, 0.6568, 0.5987], ["O", 0.7269, 0.8377, 0.318], ["O", 0.3028, 0.3452, 0.2245], ["Ta", 0.9232, 0.7795, 0.9669], ["O", 0.5361, 0.8708, 0.8457], ["O", 0.4701, 0.9149, 0.0752], ["O", 0.8273, 0.1076, 0.352], ["Ta", 0.5915, 0.8265, 0.431], ["Ta", 0.6425, 0.8974, 0.9988], ["Ta", 0.3681, 0.1228, 0.8507], ["O", 0.7283, 0.2575, 0.8359], ["O", 0.0947, 0.1896, 0.3771], ["O", 0.9936, 0.9366, 0.2952], ["O", 0.5569, 0.0112, 0.3941], ["Ho", 0.1553, 0.599, 0.1789], ["Ta", 0.9658, 0.1348, 0.2663], ["O", 0.6289, 0.5162, 0.8445], ["Ho", 0.3709, 0.0367, 0.5036], ["O", 0.3708, 0.5858, 0.205], ["Ta", 0.9213, 0.3367, 0.0774], ["Ho", 0.9577, 0.4887, 0.5451], ["O", 0.9263, 0.1461, 0.0836], ["O", 0.4806, 0.7892, 0.2998], ["Ta", 0.8881, 0.8086, 0.2651], ["Ho", 0.7025, 0.1074, 0.5071], ["O", 0.185, 0.9445, 0.4495], ["Ho", 0.4973, 0.072, 0.2069], ["Ta", 0.7622, 0.5803, 0.7596], ["Ta", 0.8305, 0.8915, 0.6881], ["O", 0.305, 0.2858, 0.8564], ["O", 0.9624, 0.8951, 0.5716], ["O", 0.4553, 0.3964, 0.6837], ["O", 0.7419, 0.509, 0.5997], ["Ta", 0.4106, 0.8236, 0.7324], ["O", 0.128, 0.3768, 0.5522], ["O", 0.5188, 0.156, 0.5856], ["Ta", 0.1823, 0.3316, 0.4011], ["O", 0.4555, 0.6471, 0.9924], ["O", 0.9415, 0.7184, 0.4005], ["O", 0.2612, 0.8084, 0.1414], ["O", 0.8126, 0.8606, 0.0918], ["Ho", 0.4083, 0.5154, 0.8439], ["O", 0.7567, 0.3801, 0.0628], ["O", 0.1228, 0.0544, 0.1754], ["O", 0.4628, 0.8614, 0.5603], ["O", 0.6223, 0.7526, 0.0932], ["O", 0.3357, 0.2516, 0.4617], ["O", 0.0103, 0.4754, 0.0791], ["O", 0.7099, 0.9082, 0.5563], ["O", 0.8109, 0.068, 0.6847], ["O", 0.4734, 0.4467, 0.4119], ["O", 0.8082, 0.6476, 0.9344], ["O", 0.6221, 0.5146, 0.2436], ["O", 0.9368, 0.3039, 0.2494], ["O", 0.5328, 0.1266, 0.8539]]}, "run_times": ["r²SCAN and HSE06 on the channel's crystal in our DFT code (4 atoms): 11 s on 16 vCPUs (Intel Xeon).", "melt, quench and vibrations of the glass with PET-MAD, 6 runs (96 atoms): 1,197 to 1,975 s each on 4 vCPUs (AMD EPYC).", "r²SCAN relaxation of the glass in our DFT code, 6 runs (96 atoms): 202 to 640 s each on 16 vCPUs (AMD EPYC, Intel Xeon).", "levels of the glass in our DFT code, once with HSE06 and twice with dielectric-dependent PBE0, 6 runs (96 atoms): 179 to 404 s each on 16 vCPUs (AMD EPYC, Intel Xeon).", "melt and quench of the insulator on the channel with PET-MAD, 10 runs (273 atoms): 1,028 to 1,624 s each on 16 vCPUs (AMD EPYC).", "r²SCAN relaxation of the stack in our DFT code, 10 runs (363 atoms): 304 to 874 s each on 16 vCPUs (AMD EPYC, Intel Xeon)."]}